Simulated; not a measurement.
{"formula": "Hf2NiPdSn2", "space_group": "Pm", "property": "Bader charges", "method": {"name": "r²SCAN, with Bader's analysis of the density", "program": "our DFT code", "known_error": "In our tests on over 100 crystals, our DFT code's and VASP's mean charges of an element differed by 0.01 e in the median, and by about 0.3 e at most, in perchlorates, where our DFT code's match a calculation with all the electrons."}, "notes": ["Sites are numbered by element in the order of the structure's list, and are given only where an element's atoms differ by 0.05 e or more.", "A Bader charge is not an oxidation state: in a salt it's usually smaller, and in an alloy it also counts how the atoms share the space.", "Our own script averages the atoms' charges, and gives any maximum of the density on a bond between two like atoms of a non-metal or metalloid to those atoms.", "The values leave out spin–orbit coupling.", "The remaining notes are on the crystal's structure and ground state.", "In an intermetallic compound, boride, carbide or silicide of a transition metal, the gap in r²SCAN can be too wide as well as too narrow."], "values": {"mean_charges_e": {"Hf": 1.65, "Ni": -1.19, "Pd": -1.53, "Sn": -0.29}, "charges_of_unlike_sites_e": {"Hf1": 1.59, "Hf2": 1.65, "Hf3": 1.68, "Hf4": 1.69, "Hf5": 1.65, "Hf6": 1.69, "Hf7": 1.62, "Hf8": 1.65, "Sn1": -0.23, "Sn2": -0.37, "Sn3": -0.28, "Sn4": -0.29, "Sn5": -0.35, "Sn6": -0.29, "Sn7": -0.15, "Sn8": -0.37}, "mean_basin_volumes_Å3": {"Hf": 15.3, "Ni": 17.6, "Pd": 22.6, "Sn": 24.3}}, "structure": {"cell": {"a": 7.608, "b": 4.382, "c": 14.546, "beta": 99.85}, "sites": [["Hf", "1a", 0, 0, 0], ["Hf", "1a", 0.2426, 0, 0.7502], ["Hf", "1a", 0.4917, 0, 0.5021], ["Hf", "1a", 0.747, 0, 0.2444], ["Hf", "1b", 0.006, 0.5, 0.5039], ["Hf", "1b", 0.2469, 0.5, 0.2445], ["Hf", "1b", 0.5021, 0.5, 0.0035], ["Hf", "1b", 0.7597, 0.5, 0.7556], ["Ni", "1a", 0.1863, 0, 0.5651], ["Ni", "1a", 0.6878, 0, 0.0623], ["Ni", "1a", 0.9403, 0, 0.8155], ["Ni", "1b", 0.187, 0.5, 0.0616], ["Pd", "1a", 0.4339, 0, 0.31], ["Pd", "1b", 0.4375, 0.5, 0.8146], ["Pd", "1b", 0.6872, 0.5, 0.5658], ["Pd", "1b", 0.9368, 0.5, 0.3106], ["Sn", "1a", 0.1237, 0, 0.3796], ["Sn", "1a", 0.3716, 0, 0.1191], ["Sn", "1a", 0.6328, 0, 0.8787], ["Sn", "1a", 0.8809, 0, 0.6296], ["Sn", "1b", 0.1217, 0.5, 0.8787], ["Sn", "1b", 0.368, 0.5, 0.6256], ["Sn", "1b", 0.6248, 0.5, 0.3759], ["Sn", "1b", 0.8741, 0.5, 0.1196]], "relaxed_in": "r²SCAN", "starting_structure": "a calculated one from the Open Quantum Materials Database"}, "ground_state": {"method": "r²SCAN", "program": "our DFT code", "energy_above_hull_meV_per_atom": 12, "magnetic_order": "none"}, "run_times": {"this_property": ["Our DFT code, r²SCAN single point with Bader charges (24 atoms, 80 k-points): 77 s on 16 vCPUs (AMD EPYC)."]}}